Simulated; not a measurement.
{"formula": "FrGa(SO4)2", "space_group": "P-3", "property": "band gap", "method": {"name": "HSE06, without phonons or spin–orbit coupling, but for the values that name the coupling", "program": "dft"}, "notes": ["The change that spin–orbit coupling makes to the gap is from HSE06 made self-consistent with it.", "The remaining notes are on the crystal's structure and ground state.", "Rough estimates, from structures that learned potentials relaxed, put some other structures of this formula higher, and DFT didn't calculate them.", "Nearly all the compounds of Fr from which the hull is built are copies of like elements' compounds, so a missing competing phase is likelier than usual."], "values": {"band_gap_eV": 6.85, "gap_type": "indirect", "valence_top_at": "A", "conduction_bottom_at": "Γ", "least_direct_gap_eV": 6.97, "least_direct_gap_at": "Γ", "band_gap_with_spin_orbit_eV": 6.8, "least_direct_gap_with_spin_orbit_eV": 6.97}, "structure": {"cell": {"a": 4.821, "c": 9.147}, "sites": [["Fr", "1a", 0, 0, 0], ["Ga", "1b", 0, 0, 0.5], ["S", "2d", "1/3", "2/3", 0.3198], ["O", "2d", "1/3", "2/3", 0.1609], ["O", "6g", 0.0666, 0.3563, 0.3736]], "relaxed_in": "r²SCAN", "starting_structure": "a guess, made by putting other elements into another crystal's structure, with its cell estimated from like compounds, by learned potentials and a fit to DFT's volumes"}, "ground_state": {"method": "r²SCAN", "program": "dft", "energy_above_hull_meV_per_atom": 0, "band_gap_eV": 5.64, "band_gap_with_spin_orbit_eV": 5.61, "magnetic_order": "none"}, "notes_on_the_results": {"on_the_method": {"known_error": "In our tests on 19 crystals other than halides to which it gave over 6 eV, HSE06 missed the measured gap, mostly an edge of absorption, by 0.65 eV on average, and was usually too narrow."}}, "run_times": {"this_property": ["HSE06 single point (12 atoms, 32 k-points): 13 s on 16 vCPUs (Intel Xeon).", "HSE06+SOC single point (12 atoms, 32 k-points): 96 s on 32 vCPUs (Intel Xeon).", "Together these used 55 vCPU-minutes."]}}